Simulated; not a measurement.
{"title": "A matched pair for the selective deposition of HfO₂: HfCl₄, with Hacac as the inhibitor, on Cu(111) and on ZrO₂", "precursor": "HfCl₄ [hafnium tetrachloride]", "inhibitor": "Hacac [acetylacetone (enol)]", "co-reactant": "H₂O [water]", "series": ["Selective deposition: HfCl₄ [hafnium tetrachloride], after each inhibitor, on two surfaces. The first is bare Cu(111), and the second is hydroxylated monoclinic ZrO₂(-111), with 4.5 bridging OH per nm²", "Selective deposition: HfCl₄ [hafnium tetrachloride], after Hacac [acetylacetone (enol)], on two surfaces. The first is bare Cu(111), and the second is each member in turn"], "method": "Plane-wave PAW DFT, on periodic slabs. Learned potentials quenched any glass and proposed the poses and paths, and r²SCAN+rVV10 refined the lowest, so it gives the structures, bond lengths and charges. The other functionals' energies are single points on those structures, with hybrids only where the slab has a gap. A lower pose or path may exist, and only a few sorts of first reaction were searched. On a layer those were up to three sorts at what is left of the surface, and one attack on the inhibitor.", "known_errors": "Such calculations failed our test of whether they predict a measured selectivity. A kinetic rule, which we fixed beforehand, turned their energies into a call of growth on one surface, on the other, or with no selectivity. It was right for 22 of 50 published cases (44%), where always saying “no selectivity” is right for 25. Of the 25 selective cases it got 6 and had 3 backwards, and it called 9 of the other 25 selective. Where all the functionals agreed it was right for 19 of 38. On 24 further cases it got 11, as does that same guess. This tests the slabs, the energies and that rule together, and says nothing of any one energy's accuracy. The simpler comparisons of rates that are given here weren't tested themselves, and neither they nor the methods' agreement should be read as a forecast of whether or where a film grows. Each surface is one small, ideal patch, which is taken to stay as it is. A rate is that of the most reactive site that was found, however scarce, so a face with few such sites can seem as reactive as one with many. Steps, grain boundaries, dirt, later reactions, the precursor's decomposition in the gas and the growth of nuclei are left out, so a ratio of first steps' rates isn't a film's selectivity. This method's transition states missed our check against measurements: r²SCAN+rVV10 put 18 of 19, mostly of small molecules on silicon and metals, lower against the gas than experiments do, and was off by 0.38 eV on average (76% of their mean size, or 3.7 decades in a rate at 250 °C), and rev-vdW-DF2 by 0.30 eV (59%). A second check judged r²SCAN+rVV10's mean errors by pass marks that we fixed beforehand. Its measurements are mostly of small molecules, and its desorptions mostly of weakly bound ones, near 200 K. The 55 free-energy barriers to desorption from metals were 22% off, mostly too high, which passes, but is no better than guessing one value for all (rev-vdW-DF2 was 30% off, mostly too low, and misses). Without Au and Ag r²SCAN+rVV10's error is 32%, which would miss. The 31 on bare oxides and graphite were 18% off, which passes (rev-vdW-DF2 was 29% off, and misses). The 20 prefactors of desorption were 1.5 decades off, mostly too high, which only just passes, but is no better than guessing one value for all. The 16 free-energy barriers to a first reaction on metals were 26% off, mostly too low, which misses (rev-vdW-DF2 was 26% off, mostly too low, and misses). The 14 free-energy barriers to a layer's decomposition on metals were 51% off, mostly too high, which misses, and is no better than guessing one value for all (rev-vdW-DF2 was 50% off, and misses). The worst was four times too high, in a perfect layer that left its fragments no free site, and 3 more layers gave no value. The 10 chances that a precursor reacts at a collision were 4.2 decades off, too high in 8, which misses, and is no better than guessing one value for all (rev-vdW-DF2 was 4.0 decades off, too high in 8, and misses). About half of those references are our estimates from the dose that saturates a face, whereas the calculation is for its best site. The 12 chances that H₂ or CH₄ reacts at a collision with a metal were 1.6 decades off, too high in 12, which passes (rev-vdW-DF2 was 1.0 decades off, too high in 10, and passes). The 43 full layers' densities were 27% off, which misses. On metals the outcome was right for 42 of 43 molecules that react on heating, and 18 of 27 that leave whole, which misses. Another 5 of its slowest cases hadn't ended. No rate was checked for a precursor of Mo, Ru or Hf, on a native oxide, or for any precursor on a layer.", "definitions": "Energies are electronic ones, in eV, with no zero-point term. A binding energy, a top and a reaction energy count from the surface and the molecule apart, and are negative where they lie lower. A reaction's top is its highest saddle, or what stands in for one, and its products may lie higher still. Its barrier is that top above the whole molecule's bound state, as it's given. No barrier was searched between that state and the gas or a path's start, so the desorption barrier is taken as the binding's size. A reaction's values are those of the site where its path was followed, and its product may lie lower at another. A table of the fastest reaction's rates takes each method's own fastest at each temperature. But on a layer each reaction's way in from the gas was followed too, and gives the top where it's the harder step. A layer's loss counts from the intact layer, with any co-reactant apart. It's that of one of the better-held molecules, so a weaker one may go sooner, and the last ones later. A method that has no value for it is given r²SCAN+rVV10's in the fates. Those and the uptakes are a freshly dosed layer's, before any co-reactant. A star marks what is bound to the surface, and ·H a molecule or ligand that has taken up a hydrogen.", "rates": {"about": "Rates are by transition-state theory, from each named method's energies on r²SCAN+rVV10's structures, with a value for each temperature. The spread is the range of the methods' logarithms. rev-vdW-DF2 and optB88-vdW are close kin, so their agreement shows little. Gases are ideal, with their translation, rigid rotation, symmetry number and spin. Calculated vibrations are r²SCAN+rVV10's harmonic ones, of the whole molecule and of the surface's light atoms that it engages. A small imaginary one counts as real, and any under 50 cm⁻¹ is raised to that. Vibrations from the clean face are r²SCAN+rVV10's harmonic ones for the same sort of state without the inhibitor, so they leave out any entropy that crowding takes. Estimated vibrations come from a rule of ours, which turns a gas's rigid motions into soft vibrations and is fitted to calculated ones, so their prefactors are only typical ones. On 919 calculated states, most of them outside that fit, it misses the free energy's thermal part by 12% on average (about 13-fold in a rate at 280 °C), and by far more with bulky ligands, so it's shifted to match a like calculated state where there is one. Every site is taken to cover 0.2 nm², to match the calculated one, to ignore its neighbours and to trap each molecule that strikes it while it's empty. Desorption follows from that by detailed balance. “At once” marks a constant over kT/h, about 10¹³ s⁻¹, where this theory fails and no spread is given. A reaction's rate is how fast an unreacted site is converted for good, if that were its only reaction. A product can fall back until its by-product leaves, or until a further step uses it up, which is assumed to take a second. Only the time that a site spends unreacted is counted, so a rate can exceed that step's. A reaction with no barrier, whose product lies below the bound molecule, is taken straight from the gas, with no wait as that molecule, so its rate is an upper limit. A layer's group that leaves as a molecule counts as lost only once it's in the gas. An H atom that splits off an arriving molecule on a metal is assumed not to return. The rate includes the wait for a molecule, so it can't exceed the collisions, and methods that all reach that limit may still differ on the barrier. Tunnelling, other conformers and a weakly bound molecule's free gliding are left out, so the spread isn't the whole error. These are single steps on an ideal face, and not rates of growth.", "celsius": [150, 250, 350], "pressures_Pa": {"precursor": 10, "inhibitor": 100, "co-reactant": 100}}, "surfaces": {"Cu(111)": {"is": "bare Cu(111)", "work_function_eV": {"r²SCAN+rVV10": 4.93}}, "ZrO₂": {"is": "hydroxylated monoclinic ZrO₂(-111), with 4.5 bridging OH per nm²", "note": "Every OH bridges two Zr, whereas half of those on the like face of HfO₂ are terminal, so the two differ in their sites as well as their cation.", "slab's_band_edges_from_the_vacuum_eV": {"r²SCAN+rVV10": {"highest_filled": -6.52, "lowest_empty": -2.09}, "HSE06-D3(BJ)": {"highest_filled": -7.22, "lowest_empty": -1.67}}}}, "precursor_on_the_clean_surfaces": {"Cu(111)": {"cell": "0.88 nm², 64 atoms before the gas, 4×4 k-points and 510 eV", "whole_molecule": {"held_by": "4 bonds between its Hf and the face's Cu and 3 bonds between its Cl and the face's Cu", "shortest_distances_Å": {"its Hf to the face's Cu": 2.51, "its Cl to the face's Cu": 2.43}, "its_most_stretched_bond": "Hf–Cl, by 8%", "bader_charge_of_the_bound_molecule_e": -0.3, "binding_energy_eV": {"r²SCAN+rVV10": -1.24, "rev-vdW-DF2": -0.72, "optB88-vdW": -0.78, "spread": "0.52 eV (42%)"}, "vibrations": "calculated", "desorption": {"log10_prefactor_per_second_at_250_C": 16.5, "log10_rate_constant_per_second": {"r²SCAN+rVV10": [3.0, 5.6, 7.4], "rev-vdW-DF2": [9.2, 10.6, 11.6], "optB88-vdW": [8.5, 10.1, 11.1], "spread": [6.2, 5.0, 4.2]}}}, "fastest_reaction_by_r²SCAN+rVV10_at_250_C": {"equation": "HfCl₄ → HfCl₃* + Cl*", "doubts": ["Some of these results are doubtful; see the notes after them."], "sort": "scission of its Hf–Cl bond", "lengths_at_its_top_Å": {"Hf–Cl, parting": 2.95}, "bader_charge_of_the_gas's_atoms_at_its_end_e": -0.21, "vibrations": "calculated", "log10_prefactor_per_second_at_250_C": 12.8, "notes_on_the_results": {"doubts": ["By r²SCAN+rVV10 at 250 °C its product mostly falls back, so its rate rests on the assumed further step, and would be higher if that is quicker, as when its parts move apart on the metal or one of them desorbs."]}}}, "ZrO₂": {"cell": "1.33 nm², 126 atoms before the gas, 1×1 k-points and 540 eV", "doubts": ["Some of these results are doubtful; see the notes after them."], "whole_molecule": {"held_by": "2 bonds between its Hf and the face's O, 2 bonds between its Cl and the face's Zr and 1 hydrogen bond between its Cl and the face's H", "shortest_distances_Å": {"its Hf to the face's O": 2.09, "its Cl to the face's Zr": 2.78, "its Cl to the face's H": 2.09}, "its_most_stretched_bond": "Hf–Cl, by 11%", "bader_charge_of_the_bound_molecule_e": -0.18, "binding_energy_eV": {"r²SCAN+rVV10": -3.46, "rev-vdW-DF2": -2.94, "optB88-vdW": -3.14, "HSE06-D3(BJ)": -3.88, "ωB97M-V": -3.7, "spread": "0.94 eV (27%)"}, "vibrations": "calculated", "desorption": {"log10_prefactor_per_second_at_250_C": 17.4, "log10_rate_constant_per_second": {"r²SCAN+rVV10": [-22.8, -15.1, -9.9], "rev-vdW-DF2": [-16.5, -10.0, -5.6], "optB88-vdW": [-18.9, -12.0, -7.3], "HSE06-D3(BJ)": [-27.7, -19.1, -13.2], "ωB97M-V": [-25.6, -17.3, -11.8], "spread": [11.2, 9.1, 7.6]}}}, "fastest_reaction_by_r²SCAN+rVV10_at_250_C": {"equation": "O–H* + HfCl₄ → O–HfCl₃* + HCl", "doubts": ["Some of these results are doubtful; see the notes after them."], "sort": "exchange of its Cl with the face's O–H", "lengths_at_its_top_Å": {"O–H, parting": 1.11, "H–Cl, forming": 1.68, "Hf–O, forming": 1.95}, "reaction_energy_with_the_by_product_in_the_gas_eV": {"r²SCAN+rVV10": -1.85, "rev-vdW-DF2": -1.54, "optB88-vdW": -1.66, "HSE06-D3(BJ)": -2.25, "ωB97M-V": -2.0, "spread": "0.71 eV (38%)"}, "desorption_barrier_of_the_by_product_eV": {"r²SCAN+rVV10": 0.56, "rev-vdW-DF2": 0.51, "optB88-vdW": 0.56, "HSE06-D3(BJ)": 0.61, "ωB97M-V": 0.51, "spread": "0.10 eV (18%)"}, "vibrations": "calculated and estimated", "log10_prefactor_per_second_at_250_C": 13.2, "notes_on_the_results": {"doubts": ["A stretch of its way has no located saddle, and a higher one may lie there.", "Its top has no imaginary vibration among the atoms that were moved, so it's very flat, or needs more of the face to move.", "One of its bonds parts where no saddle was located, so its saddle is that of another stage.", "Its saddle is very loose, or another motion's."]}}, "other_reactions": [{"equation": "HfCl₄ → HfCl₃* + Cl*", "doubts": ["Some of these results are doubtful; see the notes after them."], "notes_on_the_results": {"doubts": ["At 250 °C its product mostly falls back.", "Its product is only a shoulder just past the saddle, and no settled form of it was found.", "Its top has no imaginary vibration among the atoms that were moved, so it's very flat, or needs more of the face to move.", "Its saddle is very loose, or another motion's."]}}], "notes_on_the_results": {"doubts": ["The face has rearranged under the bound molecule, in that 1 of its Zr–O bonds parted. The binding includes that, and no barrier to it was searched for."]}}}, "inhibitor_on_the_clean_surfaces": {"Cu(111)": {"cell": "0.88 nm², 64 atoms before the gas, 4×4 k-points and 540 eV", "whole_molecule": {"held_by": "no bond or hydrogen bond, going by distances", "shortest_distances_Å": {"its O to the face's Cu": 2.33}, "bader_charge_of_the_bound_molecule_e": -0.06, "binding_energy_eV": {"r²SCAN+rVV10": -0.81, "rev-vdW-DF2": -0.54, "optB88-vdW": -0.69, "spread": "0.27 eV (33%)"}, "vibrations": "calculated", "desorption": {"log10_prefactor_per_second_at_250_C": 16.5, "log10_rate_constant_per_second": {"r²SCAN+rVV10": [7.9, 9.5, 10.6], "rev-vdW-DF2": [11.1, 12.2, 12.8], "optB88-vdW": [9.3, 10.7, 11.6], "spread": [3.2, 2.7, 2.2]}}}, "fastest_reaction_by_r²SCAN+rVV10_at_250_C": {"equation": "Hacac → acac* + H*, by O–H scission", "doubts": ["Some of these results are doubtful; see the notes after them."], "sort": "scission of its O–H bond", "lengths_at_its_top_Å": {"O–H, parting": 1.39}, "bader_charge_of_the_gas's_atoms_at_its_end_e": -1.04, "reaction_energy_eV": {"r²SCAN+rVV10": -1.01, "rev-vdW-DF2": -0.4, "optB88-vdW": -0.54, "spread": "0.61 eV (60%)"}, "vibrations": "calculated", "log10_prefactor_per_second_at_250_C": 12.7, "notes_on_the_results": {"doubts": ["By r²SCAN+rVV10 at 250 °C its H could return within a second, so its rate holds only if that H is carried off.", "Its reaction energy is that of a lower form of the product, to which no way was calculated."]}}, "other_reactions": [{"equation": "Hacac → C₅H₇O₂* + H*, by C–H scission", "r²SCAN+rVV10": {"reaction_energy_eV": -0.78}}]}, "ZrO₂": {"cell": "1.33 nm², 126 atoms before the gas, 1×1 k-points and 540 eV", "whole_molecule": {"held_by": "2 bonds between its O and the face's Zr and 1 hydrogen bond between its H and the face's O", "shortest_distances_Å": {"its O to the face's Zr": 2.39, "its H to the face's O": 2.17}, "bader_charge_of_the_bound_molecule_e": 0.01, "binding_energy_eV": {"r²SCAN+rVV10": -1.27, "rev-vdW-DF2": -1.02, "optB88-vdW": -1.22, "HSE06-D3(BJ)": -1.25, "ωB97M-V": -1.34, "spread": "0.32 eV (25%)"}, "vibrations": "calculated", "desorption": {"log10_prefactor_per_second_at_250_C": 18.5, "log10_rate_constant_per_second": {"r²SCAN+rVV10": [4.6, 7.2, 9.0], "rev-vdW-DF2": [7.6, 9.7, 11.1], "optB88-vdW": [5.1, 7.7, 9.4], "HSE06-D3(BJ)": [4.8, 7.4, 9.2], "ωB97M-V": [3.7, 6.6, 8.5], "spread": [3.9, 3.1, 2.6]}}}, "fastest_reaction_by_r²SCAN+rVV10_at_250_C": {"equation": "OH* + Hacac → acac* + H₂O (one of its paths)", "sort": "condensation of its O–H with the face's O–H group", "lengths_at_its_top_Å": {"O–H, parting": 0.99, "H–O, forming": 2.07, "Zr–O, forming": 2.38}, "reaction_energy_with_the_by_product_in_the_gas_eV": {"r²SCAN+rVV10": -0.67, "rev-vdW-DF2": -0.53, "optB88-vdW": -0.72, "HSE06-D3(BJ)": -0.85, "ωB97M-V": -0.82, "spread": "0.32 eV (48%)"}, "desorption_barrier_of_the_by_product_eV": {"r²SCAN+rVV10": 0.63, "rev-vdW-DF2": 0.58, "optB88-vdW": 0.6, "HSE06-D3(BJ)": 0.59, "ωB97M-V": 0.53, "spread": "0.10 eV (16%)"}, "vibrations": "calculated and estimated", "log10_prefactor_per_second_at_250_C": 13.4}, "other_reactions": [{"equation": "Hacac → acac* + H*, by O–H scission", "doubts": ["Some of these results are doubtful; see the notes after them."], "r²SCAN+rVV10": {"reaction_energy_eV": -1.81}, "notes_on_the_results": {"doubts": ["At 250 °C its product mostly falls back.", "Its top is a saddle that a separate search of ours found, and wasn't converged again here."]}}, {"equation": "OH* + Hacac → acac* + H₂O (one of its paths)", "r²SCAN+rVV10": {"reaction_energy_with_the_by_product_in_the_gas_eV": -0.37}, "notes_on_the_results": {"doubts": ["No barrier was found."]}}]}}, "inhibitor_layers": {"Cu(111)": {"form": "a layer of C₅H₇O₂ from Hacac, held by O–Cu bonds (Hacac → C₅H₇O₂* + ½ H₂)", "molecules_in_the_cell": 4, "molecules_per_nm2": 2.7, "height_Å": 4.5, "bonds_to_the_face": {"O–Cu": {"for_each_molecule": 3.8, "mean_Å": 2.13}}, "share_of_the_face_hidden_from_above": 0.86, "widest_opening_from_above_Å": 1.4, "widest_opening_with_one_missing_Å": 4.9, "energy_of_adding_the_first_eV": {"r²SCAN+rVV10": -0.77, "rev-vdW-DF2": -0.24, "optB88-vdW": -0.4, "spread": "0.53 eV (69%)"}, "loss_by_H₂O": {"equation": "C₅H₇O₂* + H₂O → Hacac + OH*", "doubts": ["An estimate of a top's vibrations is raised by 0.13 eV at 500 K, which is the median excess of the calculated ones in like losses.", "Some of these results are doubtful; see the notes after them."], "reaction_energy_with_the_by_product_in_the_gas_eV": {"r²SCAN+rVV10": 0.63, "rev-vdW-DF2": 0.44, "optB88-vdW": 0.67, "spread": "0.23 eV (37%)"}, "vibrations": "calculated and estimated", "log10_rate_per_molecule_per_second": {"r²SCAN+rVV10": [-0.1, 1.2, 2.0], "rev-vdW-DF2": [1.9, 2.4, 2.6], "optB88-vdW": [-0.7, 0.8, 1.7], "spread": [2.6, 1.6, 0.9]}, "notes_on_the_results": {"doubts": ["A constrained structure stands in for its transition state, so its rate is rough.", "This is of H₂O's binding. The face has rearranged under the bound molecule, in that 2 of its Cu–O bonds parted. The binding includes that, and no barrier to it was searched for."]}}}, "ZrO₂": {"form": "a layer of C₅H₇O₂ from Hacac, held by O–Zr bonds, in place of some of the face's OH (Hacac + OH* → C₅H₇O₂* + H₂O)", "molecules_in_the_cell": 4, "molecules_per_nm2": 3.0, "height_Å": 4.0, "bonds_to_the_face": {"O–Zr": {"for_each_molecule": 2.2, "mean_Å": 2.23}}, "share_of_the_face_hidden_from_above": 0.89, "widest_opening_from_above_Å": 1.4, "widest_opening_with_one_missing_Å": 3.7, "face's_protons_left_in_the_cell": {"O–H": 2}, "energy_of_adding_the_first_eV": {"r²SCAN+rVV10": -0.98, "rev-vdW-DF2": -0.8, "optB88-vdW": -0.98, "HSE06-D3(BJ)": -1.09, "ωB97M-V": -1.12, "spread": "0.32 eV (33%)"}, "loss_by_heat": {"equation": "C₅H₇O₂* + H* → Hacac", "doubts": ["The step C₅H₇O₂* + H* → Hacac uses up a cell's 2 remaining acidic H, so by itself it can take at most 2 of its 4 molecules, and only thins the layer.", "Some of these results are doubtful; see the notes after them."], "reaction_energy_with_the_by_product_in_the_gas_eV": {"r²SCAN+rVV10": 2.38, "rev-vdW-DF2": 1.96, "optB88-vdW": 2.29, "HSE06-D3(BJ)": 2.32, "ωB97M-V": 2.67, "spread": "0.71 eV (30%)"}, "vibrations": "calculated and estimated", "log10_rate_per_molecule_per_second": {"rev-vdW-DF2": [-16.5, -10.8, -6.9], "optB88-vdW": [-18.6, -12.5, -8.3], "HSE06-D3(BJ)": [-19.6, -13.3, -9.0], "ωB97M-V": [-23.3, -16.3, -11.5]}, "notes_on_the_results": {"doubts": ["A constrained structure stands in for its transition state, so its rate is rough.", "The layer is crowded, in that its weakest molecule gains 0.6 eV less than a lone one in r²SCAN+rVV10. Any one molecule's loss can relieve that, so a fast loss may only thin the layer."]}}, "loss_by_H₂O": {"equation": "C₅H₇O₂* + H₂O → Hacac + OH*", "doubts": ["Some of these results are doubtful; see the notes after them."], "reaction_energy_with_the_by_product_in_the_gas_eV": {"r²SCAN+rVV10": 0.95, "rev-vdW-DF2": 0.74, "optB88-vdW": 1.0, "HSE06-D3(BJ)": 0.99, "ωB97M-V": 1.18, "spread": "0.44 eV (46%)"}, "vibrations": "calculated", "log10_rate_per_molecule_per_second": {"r²SCAN+rVV10": [-7.4, -5.8, -4.7], "rev-vdW-DF2": [-8.0, -6.3, -5.1], "optB88-vdW": [-7.6, -5.9, -4.7], "HSE06-D3(BJ)": [-9.5, -7.5, -6.1], "ωB97M-V": [-8.5, -6.7, -5.4], "spread": [2.1, 1.7, 1.4]}, "notes_on_the_results": {"doubts": ["The layer is crowded, in that its weakest molecule gains 0.6 eV less than a lone one in r²SCAN+rVV10. Any one molecule's loss can relieve that, so a fast loss may only thin the layer."]}}}}, "precursor_on_a_full_layer": {"Cu(111)": {"cell": "1.48 nm², with 164 atoms in the slab and its layer, 2×2 k-points and a cutoff of 540 eV", "doubts": ["Some of these results are doubtful; see the notes after them."], "not_searched": ["No further reaction was searched, since in the learned potential the precursor reacts freely with the face itself."], "whole_molecule": {"held_by": "bonding of its Hf to an inhibitor's O, bonding of its Cl to the face's Cu and bonding of its Hf to the face's Cu", "shortest_distances_Å": {"its Cl to the face's Cu": 2.37, "its Hf to an inhibitor's O": 2.07}, "height_of_its_Hf_above_the_undisturbed_layer's_highest_heavy_atom_Å": -0.9, "bader_charge_of_the_bound_molecule_e": -0.14, "binding_energy_eV": {"r²SCAN+rVV10": -2.15, "rev-vdW-DF2": -1.73, "optB88-vdW": -1.86, "spread": "0.42 eV (20%)"}, "vibrations": "estimated", "desorption": {"log10_prefactor_per_second_at_250_C": 16.8, "log10_rate_constant_per_second": {"r²SCAN+rVV10": [-8.1, -3.3, -0.1], "rev-vdW-DF2": [-3.1, 0.7, 3.3], "optB88-vdW": [-4.5, -0.4, 2.3], "spread": [5.0, 4.0, 3.4]}}}, "fastest_reaction_by_r²SCAN+rVV10_at_250_C": {"equation": "HfCl₄ → HfCl₃* + Cl*", "doubts": ["Some of these results are doubtful; see the notes after them."], "sort": "scission of its Hf–Cl bond", "lengths_at_its_top_Å": {"Hf–Cl, parting": 3.21}, "vibrations": "from the clean face and estimated", "log10_prefactor_per_second_at_250_C": 13.1, "notes_on_the_results": {"doubts": ["The search moved inhibitors by up to 4.4 Å across the face, and the energies include that. No barrier to those moves was calculated, so the layer may block more than this shows."]}}, "notes_on_the_results": {"doubts": ["The search moved inhibitors by up to 4.3 Å across the face, and the energies include that. No barrier to those moves was calculated, so the layer may block more than this shows."]}}, "ZrO₂": {"cell": "1.33 nm², with 174 atoms in the slab and its layer, 1×1 k-points and a cutoff of 540 eV", "not_searched": ["The clean face's reaction HfCl₄ → HfCl₃* + Cl* wasn't searched here.", "The products of an attack at the O that anchors the inhibitor, with a ligand going to the face's Zr didn't keep their bonds as DFT relaxed them."], "whole_molecule": {"held_by": "no bond or hydrogen bond, going by distances", "shortest_distances_Å": {"its Cl to an inhibitor's H": 2.98}, "height_of_its_Hf_above_the_undisturbed_layer's_highest_heavy_atom_Å": 2.3, "bader_charge_of_the_bound_molecule_e": 0.0, "binding_energy_eV": {"r²SCAN+rVV10": -0.37, "rev-vdW-DF2": -0.32, "optB88-vdW": -0.5, "HSE06-D3(BJ)": -0.49, "ωB97M-V": -0.42, "spread": "0.18 eV (49%)"}, "vibrations": "estimated", "desorption": {"log10_rate_constant_per_second": {"r²SCAN+rVV10": ["at once", "at once", "at once"], "rev-vdW-DF2": ["at once", "at once", "at once"], "optB88-vdW": [11.9, 12.8, "at once"], "HSE06-D3(BJ)": [12.0, 12.8, "at once"], "ωB97M-V": [12.8, "at once", "at once"]}}}}}, "precursor_on_a_layer_with_one_molecule_missing": {"Cu(111)": {"cell": "1.48 nm², with 150 atoms in the slab and its layer, 2×2 k-points and a cutoff of 540 eV", "doubts": ["Some of these results are doubtful; see the notes after them."], "not_searched": ["No further reaction was searched, since in the learned potential the precursor reacts freely with the face itself."], "whole_molecule": {"held_by": "bonding of its Hf to an inhibitor's O, bonding of its Cl to the face's Cu and bonding of its Hf to the face's Cu", "shortest_distances_Å": {"its Cl to the face's Cu": 2.37, "its Hf to an inhibitor's O": 2.08}, "height_of_its_Hf_above_the_undisturbed_layer's_highest_heavy_atom_Å": -0.8, "bader_charge_of_the_bound_molecule_e": -0.12, "binding_energy_eV": {"r²SCAN+rVV10": -2.3, "rev-vdW-DF2": -1.89, "optB88-vdW": -2.0, "spread": "0.41 eV (18%)"}, "vibrations": "estimated", "desorption": {"log10_prefactor_per_second_at_250_C": 16.8, "log10_rate_constant_per_second": {"r²SCAN+rVV10": [-9.8, -4.7, -1.3], "rev-vdW-DF2": [-5.0, -0.8, 2.0], "optB88-vdW": [-6.2, -1.8, 1.2], "spread": [4.8, 3.9, 3.3]}}}, "fastest_reaction_by_r²SCAN+rVV10_at_250_C": {"equation": "HfCl₄ → HfCl₃* + Cl*", "doubts": ["Some of these results are doubtful; see the notes after them."], "sort": "scission of its Hf–Cl bond", "lengths_at_its_top_Å": {"Hf–Cl, parting": 3.02}, "reaction_energy_eV": {"r²SCAN+rVV10": -1.47, "rev-vdW-DF2": -0.92, "optB88-vdW": -1.07, "spread": "0.55 eV (37%)"}, "vibrations": "from the clean face and estimated", "log10_prefactor_per_second_at_250_C": 13.1, "notes_on_the_results": {"doubts": ["By r²SCAN+rVV10 at 250 °C its product mostly falls back, so its rate rests on the assumed further step, and would be higher if that is quicker, as when its parts move apart on the metal or one of them desorbs."]}}, "notes_on_the_results": {"doubts": ["The search moved inhibitors by up to 4.4 Å across the face, and the energies include that. No barrier to those moves was calculated, so the layer may block more than this shows."]}}, "ZrO₂": {"cell": "1.33 nm², with 162 atoms in the slab and its layer, 1×1 k-points and a cutoff of 540 eV", "not_searched": ["The clean face's reaction HfCl₄ → HfCl₃* + Cl* wasn't searched here.", "The products of an attack at the O that anchors the inhibitor, with a ligand going to the face's Zr didn't keep their bonds as DFT relaxed them."], "whole_molecule": {"held_by": "bonding of its Hf to the face's O, bonding of its Hf to an inhibitor's O, bonding of its Cl to the face's Zr and hydrogen bonding of its Cl to the face's H", "shortest_distances_Å": {"its Cl to the face's Zr": 2.82, "its Hf to an inhibitor's O": 2.23, "its Hf to the face's O": 2.22}, "height_of_its_Hf_above_the_undisturbed_layer's_highest_heavy_atom_Å": -1.3, "bader_charge_of_the_bound_molecule_e": -0.11, "binding_energy_eV": {"r²SCAN+rVV10": -2.04, "rev-vdW-DF2": -1.65, "optB88-vdW": -1.99, "HSE06-D3(BJ)": -2.32, "ωB97M-V": -2.29, "spread": "0.67 eV (33%)"}, "vibrations": "estimated", "desorption": {"log10_prefactor_per_second_at_250_C": 19.1, "log10_rate_constant_per_second": {"r²SCAN+rVV10": [-4.9, -0.3, 2.8], "rev-vdW-DF2": [-0.2, 3.5, 6.0], "optB88-vdW": [-4.3, 0.2, 3.2], "HSE06-D3(BJ)": [-8.2, -2.9, 0.6], "ωB97M-V": [-7.8, -2.7, 0.8], "spread": [8.0, 6.4, 5.4]}}}, "notes_on_the_results": {"doubts": ["The search met a form of the layer that lies 0.16 eV below the one that it was given, and its energies count from that."]}}}, "comparison": {"about": "These are calculated steps on ideal slabs, and no forecast of whether or where a film grows, even where the methods agree. A rule that we built on such steps called 22 of 50 published cases of selective deposition rightly (44%), where always saying “no selectivity” gets 25. What follows comes from the same states as the rates above. The precursor's uptake is how often an empty site gains it for at least a second. Where the bound molecule stays that long, every collision is assumed to count, less any that a calculated saddle before that state turns back. Otherwise it's the collisions times the chance of its likeliest reaction that leaves its central atom there. It has a range where a product can fall back or carry that atom off, or where the whole molecule, if it ignored its neighbours, would fill most sites but leaves within a second, as the further step that uses that state up takes a second or no time. Where r²SCAN+rVV10 has a by-product leave within that second, its calculated exit is the further step, and gives no range. By our own criterion the inhibitor stays where a lone molecule takes the layer's form within 100 s at 100 Pa, and then can't return to the gas within a second. A form that loses an H to a metal, or an acidic one to a bare metallic nitride's N or a metal's adsorbed O (whose hop to the metal is assumed), stays instead unless it's over 0.2 eV uphill in free energy, with that H adsorbed or gone as H₂ at 0.1 Pa, and always where we lack the H's energy. The layer is then taken to be complete, unless heat removes one of its molecules, or takes one over the top of a scission on a metal (other than a β hydrogen's), within a second, which may only thin it, and the precursor then has no rate. Nor has it where a form that wouldn't last crosses such a top, or loses one of two fragments other than H, sooner than it returns to the gas. Otherwise, where no form stays the surface is taken to be clean, though a few molecules may still break there, and where only another form does, whose layer wasn't calculated, the precursor has no rate. A layer is full by our own cut-off on what a further molecule gains, and a missing molecule's site is as it was before the inhibitor came. Further bonds, cross-links and reactions of a molecule's leftover ligands are left out, and only a few sorts of loss were searched. A form that has given off a by-product is assumed not to return, though on a hydroxylated oxide it might, by taking a neighbouring OH's proton.", "the_inhibitor's_fate": {"Cu(111)": {"note": "These leave out its decomposition, which has no calculated rate.", "r²SCAN+rVV10": ["stays unless it decomposes", "stays unless it decomposes", "stays unless it decomposes"], "rev-vdW-DF2": ["doesn't stay", "doesn't stay", "doesn't stay"], "optB88-vdW": ["reacts too slowly to stay", "stays only if its by-product can't return", "doesn't stay"]}, "ZrO₂": {"r²SCAN+rVV10": ["stays", "stays", "stays"], "rev-vdW-DF2": ["stays", "stays", "stays"], "optB88-vdW": ["stays", "stays", "stays"], "HSE06-D3(BJ)": ["stays", "stays", "stays"], "ωB97M-V": ["stays", "stays", "stays"]}}, "log10_of_the_precursor's_uptake_on_Cu(111)_over_that_on_ZrO₂": {"without the inhibitor": {"r²SCAN+rVV10": ["-3.0 to 0.0", "-5.5 to 0.0", "-7.2 to 0.0"], "rev-vdW-DF2": ["-8.8 to 0.0", "-10.2 to 0.0", "-11.1 to -0.1"], "optB88-vdW": ["-8.1 to 0.0", "-9.6 to 0.0", "-10.6 to 0.0"], "spread": [5.8, 4.7, 3.9]}}, "at_250_C": {"the inhibitor": "By r²SCAN+rVV10, on Cu(111) the inhibitor stays unless it decomposes, and on ZrO₂ it stays. On Cu(111) the layer's form lasts only if the H that it loses is carried off. On Cu(111) H₂O removes a better-held molecule of the layer in very roughly 10^-1 s (C₅H₇O₂* + H₂O → Hacac + OH*, +0.6 eV). What that leaves can differ from the calculated gap. On Cu(111) no rate is given for the layer's loss by heat. By rev-vdW-DF2, on Cu(111) it doesn't stay.", "without the inhibitor": "By r²SCAN+rVV10, on Cu(111) the precursor is taken up by reacting (HfCl₄ → HfCl₃* + Cl*), at about 10^-1 s⁻¹, or at about 10^4 s⁻¹ if that product, which can fall back, is used up at once. On ZrO₂ the precursor binds by 3.5 eV and stays, and is assumed to be taken up at every collision, which is an upper limit, as any barrier on its way in is left out. On ZrO₂ the face has to rearrange to reach its bound state. Its calculated uptake is left undecided between the two by all 3 methods."}}, "run_times": {"about": "Measured hours of all the calculations that this pair draws on, most of which other records share. A card is a GPU.", "programs": ["dft", "dft", "PET-MAD-S 1.6.0", "simple-dftd3 1.7"], "r²SCAN+rVV10": {"core_hours": 1198.53, "card_hours": 0.19}, "rev-vdW-DF2": {"core_hours": 127.69}, "optB88-vdW": {"core_hours": 116.33}, "HSE06-D3(BJ)": {"core_hours": 15.96, "card_hours": 0.26}, "ωB97M-V": {"core_hours": 54.3, "card_hours": 0.65}, "searches, and other runs": {"core_hours": 697.85, "card_hours": 0.28}}}